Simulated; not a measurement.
{"formula": "Ni4CuAl2", "space_group": "P2_1/m", "property": "plasma frequency and Fermi velocity", "method": {"name": "r²SCAN", "program": "The DFT code and BoltzTraP2 26.3.1", "known_error": "In our tests on 28 metals, its plasma frequencies missed the measured ones by 13% in the median and were mostly too high, most of all in the magnets Fe and FeSn, at 1.7 and 2.6 times the measured."}, "notes": ["BoltzTraP2 interpolated the bands from 2718 irreducible k-points. The sums over the Fermi surface are at 300 K, without spin–orbit coupling. The plasma frequency is Drude's, unscreened. All electrons are taken to have one mean free path λ, which isn't calculated. Correlations that make electrons heavier are left out."], "structure": {"cell": {"a": 4.4, "b": 4.087, "c": 9.055, "beta": 103.72}, "sites": [["Ni", "2e", 0.1029, 0.25, 0.3593], ["Ni", "2e", 0.3804, 0.25, 0.9297], ["Ni", "2e", 0.6647, 0.25, 0.5051], ["Ni", "2e", 0.8111, 0.25, 0.7879], ["Cu", "2e", 0.5171, 0.25, 0.2166], ["Al", "2e", 0.2327, 0.25, 0.6414], ["Al", "2e", 0.9418, 0.25, 0.0794]], "relaxed_in": "r²SCAN", "starting_structure": "a calculated one from the Alexandria database"}, "values": {"plasma_frequency_eV": 4.4, "rms_fermi_velocity_1e5_m_per_s": 3.92, "resistivity_times_mean_free_path_1e-16_ohm_m2": 10.5, "lowest_plasma_frequency_eV": 4.33, "highest_plasma_frequency_eV": 4.48, "resistivity_times_mean_free_path_along_best_axis_1e-16_ohm_m2": 10.0, "resistivity_times_mean_free_path_along_worst_axis_1e-16_ohm_m2": 10.8}, "ground_state": {"method": "r²SCAN", "program": "dft", "energy_above_hull_meV_per_atom": 72, "magnetic_order": "none"}, "notes_on_the_results": {"notes": ["The plasma frequency is 4.48 eV along c, 4.37 along b and 4.33 normal to the bc plane, with a root mean square of 4.40. On their own k-mesh, these sums have 0.54 states per eV and atom at the Fermi level.", "The resistivity times λ is 10.0 × 10⁻¹⁶ Ω m² at 3° from a and 10.8 across that direction, with a harmonic mean of 10.5."]}, "run_times": {"this_property": ["r²SCAN single point with band energies, 11 runs (14 atoms, 270 k-points): from 11 s (bands at 140 k-points) to 39 s (bands at 360 k-points) on 16 vCPUs, summing to 4.0 min.", "BoltzTraP2, band interpolation and Boltzmann transport, 4 runs (14 atoms, 12 bands): from 7 s (140 irreducible k-points) to 64 s (2,718 irreducible k-points) on 4 vCPUs (AMD EPYC), summing to 91 s.", "Together these used 70 vCPU-minutes."]}}